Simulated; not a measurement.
{"formula": "ThPtIn", "space_group": "P-62m", "property": "electron–phonon coupling and superconductivity", "method": {"name": "An attempt at harmonic phonons and their coupling to the electrons by linear response in r²SCAN, without spin–orbit coupling, and then at the isotropic Eliashberg equations, with an assumed μ* of 0.13, the conventional value (arXiv:cond-mat/9604124), which we take at the phonons' root mean square energy", "program": "dft"}, "notes": ["The DFT code relaxed the crystal again in r²SCAN, where its volume is the same. Linear response gave its harmonic phonons and their coupling to the electrons, on a mesh that stands for a supercell 13 Å wide. The electrons' smearing of 0.4 eV, with which the phonons were calculated, can hide a weak charge-density wave. For the sums over the Fermi surface, the phonons and their coupling were interpolated onto a much denser mesh.", "Spin–orbit coupling is left out, which may matter with Th and Pt."], "caution": "Some of these results are doubtful; see the notes after them.", "values": {"electron_phonon_coupling_lambda": null, "superconducting_temperature_K": null}, "structure": {"cell": {"a": 7.6, "c": 4.192}, "sites": [["Th", "3f", 0.413, 0, 0], ["Pt", "1a", 0, 0, 0], ["Pt", "2d", "1/3", "2/3", 0.5], ["In", "3g", 0.7528, 0, 0.5]], "relaxed_in": "r²SCAN", "starting_structure": "a calculated one from the Open Quantum Materials Database"}, "ground_state": {"method": "r²SCAN", "program": "dft", "energy_above_hull_meV_per_atom": 0, "magnetic_order": "none"}, "notes_on_the_results": {"notes": ["No value is given. Its Fermi surface has features that are too fine for the mesh. There were 2 runs, in which the phonons' mesh, the k-points and the Fermi surface's mesh stood for supercells of the following widths. At 13, 38 and 101 Å, the Fermi surface wasn't well resolved, and λ was 0.56. At 13, 38 and 151 Å, the Fermi surface wasn't well resolved, and λ was 0.57. No larger mesh was tried, by our limits on a calculation's memory and time.", "The run's numbers follow all the same. They may be far off.", "Coupling: λ = 0.57, with 0.51 states per eV per atom at r²SCAN's Fermi level. The density of states is averaged over much less than 0.1 eV, and a mean over that range differs from it. The phonons that couple have a logarithmic mean of 7.5 meV and a root mean square of 9.3 meV, so λ⟨ω²⟩ = 49 meV². That product goes inversely as the mass of the atoms that move, so it weighs light atoms most, and compares the strength of scattering only between crystals of like masses. The highest phonon is 22.0 meV.", "Phonons under 8.3 meV give half of λ. By wavevector, the 27% of the zone that couples most strongly gives half. The three lowest of the 27 branches give 44%. By the atoms that move, Th gives 0.22, Pt gives 0.24 and In gives 0.11.", "Transition: the isotropic Eliashberg equations give 1.0 K with an assumed repulsion of μ* = 0.13 at the phonons' root mean square energy, 1.5 K with 0.10 and 0.60 K with 0.16. McMillan's formula gives 1.1 K, and Allen and Dynes's 1.2 K.", "The anisotropic equations, which let the gap vary over the Fermi surface as it can in a clean crystal, and follow the density of states away from the Fermi level, give 1.5 K. At a quarter of that temperature, the middle 90% of the states at the Fermi level have gaps of 0.09 to 0.30 meV, a spread of 101% of their mean.", "The coupling makes the electrons 1 + λ = 1.57 times as heavy, and with that their heat capacity over the temperature is γ = 5.71 mJ/(mol K²) per formula unit. The bands alone give a plasma energy of E = 2.9 eV and a Fermi speed of v = 0.38 × 10⁶ m/s, in the mean over directions. Without defects, the London penetration depth is then ħc√(1 + λ)/E = 86 nm. Mitrović's fit gives a superconducting gap of Δ = 0.154 meV for the isotropic transition, and so a coherence length of ħv/(πΔ(1 + λ)) = 328 nm.", "With an eighth of the points on the mesh for the Fermi surface, λ comes out within 1%, and the transition within 0.1 K. The density of states on the mesh for the Fermi surface is 28% above the converged one, so λ is probably about as much too high. The figure that is given for the states at the Fermi level is the converged one, and not the mesh's. These numbers are from the run at 13, 38 and 151 Å. At q = (0, 0, 0.5) and q = (0.5, 0, 0.5) in the reciprocal axes of the cell that is given, where a distortion would double the primitive cell, the phonons are merely interpolated, so an instability there could be missed."], "on_the_method": {"known_error": "In our tests on 39 superconductors it gave 0.3 to 5.5 times the measured transition temperature, and typically 1.3 times, on 20 its λ was typically 1.5 times the value inferred from experiment, and a few metals that hardly superconduct, or don't, got transitions of up to 12 K. Those runs had passed the checks that this one failed."}}, "run_times": {"this_property": ["r²SCAN single point, 2 runs (9 atoms): 10 s (54 k-points) and 25 s (588 k-points) on 4 vCPUs (AMD EPYC).", "r²SCAN relaxation (9 atoms, 225 k-points, 3 steps): 23 s on 4 vCPUs (AMD EPYC).", "r²SCAN DFPT electron–phonon coupling with its ground state, Boltzmann resistivity and Eliashberg equations, 2 runs (9 atoms, 324 k-points, 12-point q-mesh): 12 min (6,144-point fine k- and q-mesh) and 17 min (20,736-point fine k- and q-mesh) on 60 vCPUs (AMD EPYC).", "Together these used 29 vCPU-hours."]}}